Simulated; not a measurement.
{"formula": "Y2FeIr4Ge3", "space_group": "P-4m2", "property": "orbital make-up of the electronic states", "method": {"name": "r²SCAN, with Löwdin's projections of the states", "program": "our DFT code", "known_error": "In our tests on 61 crystals, our DFT code and VASP agreed within 0.05 eV on a centre and 1 point on a share nine times in ten, but another choice of orbitals often changes a share by 10 to 60% of itself, and typically moves a centre by 0.1 eV, or by 0.3 for an early metal's d and 0.7 for a metal's p."}, "notes": ["Our DFT code projects the states on free atoms' orbitals, made orthogonal by Löwdin's method, and our own script averages over energy, so counts and shares are approximate.", "A shell's centre is the mean energy of the middle 80% of its filled states, over all its element's atoms, and its marks are the means around their 10% and 90% points. Its count includes its share of the bonds, so a formally empty shell has one too.", "Energies are from the Fermi level, and states are counted down to −12 eV, or −17 for Y 4d, Ge 4s and Ge 4p. A shell may have gaps between its marks, so its centre is a mean and needn't be a level. Weight in a distant band can pull a mark far out, and the centre too.", "Densities of states are of both spins, and are converged to about 5%, except beside narrow peaks and in dips. Those at the Fermi level are averaged over about 0.1 eV, so beside a steep edge they take in its tail.", "The rest of the states lies in shells that aren't named, such as most elements' outer s, or in no orbital, as between the atoms. Most metals' empty p shells aren't projected on, so their neighbours' counts and shares take in part of that weight.", "The d shell of Y is wide enough to take in part of the neighbours' states, so its weight in the filled states and at the Fermi level can be too high.", "These states are calculated without spin–orbit coupling, which would split Ir 5d.", "The remaining notes are on the crystal's structure and ground state.", "r²SCAN puts the magnetic metals Cr, Fe and Co too low in energy beside many of their compounds, so one that has been made can seem unstable, most of all where that element is among its competing phases.", "r²SCAN can give a metal moments that are too large, or that the real one lacks, and can choose the wrong order."], "values": {"filled_shells": {"Y 4d": {"electrons_per_atom": 2.0, "centre_eV": -2.82, "lower_mark_eV": -7.7, "upper_mark_eV": -0.3}, "Fe 3d": {"electrons_per_atom": 6.5, "centre_eV": -3.38, "lower_mark_eV": -5.0, "upper_mark_eV": -0.9}, "Ir 5d": {"electrons_per_atom": 8.1, "centre_eV": -3.2, "lower_mark_eV": -5.4, "upper_mark_eV": -1.4}, "Ge 4s": {"electrons_per_atom": 1.4, "centre_eV": -9.85, "lower_mark_eV": -11.0, "upper_mark_eV": -4.5}, "Ge 4p": {"electrons_per_atom": 2.9, "centre_eV": -4.3, "lower_mark_eV": -6.4, "upper_mark_eV": -1.1}}, "states_at_the_fermi_level_per_eV_per_atom": 0.47, "mean_states_per_eV_per_atom_in_ranges_from_the_fermi_level": {"−1.5 to 0 eV": 0.53, "−0.3 to 0 eV": 0.49, "0 to 0.3 eV": 0.51, "0 to 1.5 eV": 0.52}, "shares_at_the_fermi_level_percent": {"Ir 5d": 28, "Y 4d": 28, "Ge 4p": 21, "Fe 3d": 11, "Ge 4s": 2, "the rest": 10}, "states_at_the_fermi_level_per_eV_per_atom_of_its_element": {"Y 4d": 0.65, "Fe 3d": 0.52, "Ir 5d": 0.33, "Ge 4s": 0.038, "Ge 4p": 0.33}}, "structure": {"cell": {"a": 4.135, "c": 10.228}, "sites": [["Y", "2g", 0, 0.5, 0.2513], ["Fe", "1a", 0, 0, 0], ["Ir", "1c", 0.5, 0.5, 0.5], ["Ir", "1d", 0, 0, 0.5], ["Ir", "2g", 0, 0.5, 0.8684], ["Ge", "1b", 0.5, 0.5, 0], ["Ge", "2g", 0, 0.5, 0.6328]], "relaxed_in": "r²SCAN", "starting_structure": "a calculated one from the Alexandria database"}, "ground_state": {"method": "r²SCAN", "program": "our DFT code", "energy_above_hull_meV_per_atom": 48, "magnetic_order": "antiferromagnetic"}, "notes_on_the_results": {"notes": ["Within 1.5 eV of the Fermi level the density of states, per eV and atom and averaged over about 0.1 eV, is highest (0.85) at the upper end of that range. Within 1.5 eV of the Fermi level it is lowest (0.35) at +0.45 eV."]}, "run_times": {"this_property": ["Our DFT code, r²SCAN single point with density of states (20 atoms, 7×7×7 k-mesh, 12×12×12 k-mesh for the density of states, spin-polarised): 6.7 min on 16 vCPUs (AMD EPYC)."]}}